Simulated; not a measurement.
{"formula": "ZrTaN", "space_group": "P4/nmm", "property": "barrier to an atom's migration", "of": {"atom": "N", "mechanism": "vacancy", "path": "the easiest that leads in all three directions"}, "method": {"name": "r²SCAN in a supercell, on paths from nudged elastic bands in the learned potential PET-MAD", "program": "The DFT code, with UPET 0.3.1 and ASE 3.30 for the paths", "known_error": ""}, "notes": ["The barrier is the least energy, above the lowest form of one isolated vacancy, at which the hops that were found join into one network in three directions. The energy to make the vacancy, its binding to other defects, and zero-point motion are left out.", "The supercell has 48 atoms and repeats every 9.4 Å, with the crystal's lattice held. The vacancy is neutral, since the crystal is a metal.", "The potential's own figures and the size corrections come from structures that the learned potential PET-MAD relaxed and DFT didn't. The potential was trained on r²SCAN.", "Each energy has its own size correction, for the strain between the defect and its periodic copies, which the potential finds in a cell of 288 atoms.", "The search follows a limited number of forms and hops, and can miss a lower path.", "Fixed settings of the search for hops, unless a run says otherwise: BFGS relaxes the defect's forms to 0.015 eV/Å or for 150 steps, whichever comes first. Each hop is first relaxed halfway along, in up to 5 of the roomiest ways past the atoms in between. Only hops that may bear on a barrier, and a few more, get a band, by one of those ways. Another way gets one only if its middle lies below that band's top, so a lower way can be missed. A band starts with 5 to 9 images between its ends, and has springs of 1 eV/Å² and the improved tangent. FIRE moves it to 0.3 eV/Å or for 25 steps, and then, with its top image climbing and looser limits for the others, to 0.04 eV/Å or for 80 steps. A band that passes a resting place is split there. A top image that hasn't settled is then moved on its own, by BFGS. A hop is given up if its ends relax to other places, if over 0.12 eV/Å is left on its top image, or if an atom jumps over 2.2 Å between images. In a larger cell BFGS relaxes each form and saddle to 0.01 eV/Å or for 110 steps, with a saddle kept from moving along its unstable mode, or along its band if none is found. It counts as lost there if its fastest atom's distance to one of its 4 nearest neighbours changes by over 0.3 Å. Any band still running 120 minutes into the search is stopped, and so is any relaxation at 180 minutes.", "Fixed settings of the denser bands in PET-MAD: up to 12 hops that still have no saddle, and may decide the easiest path or the barrier that was asked for, get such bands from two starts, and keep the lower. Those have 7 to 35 images between their ends, whatever number the run has set, and springs of 5 eV/Å². FIRE moves them whole for up to 250 steps, and only then do their top images climb, by BFGS. They are given up 220 minutes into the search, and in this potential the search's other two limits on time are 180 minutes longer than usual.", "Fixed settings of DFT's correction of a hop: it takes up to 10 quasi-Newton steps, which start from the potential's force constants and move no atom over 0.2 Å. They end once the next is predicted to change the energy by under 0.02 eV, or 0.06 after the last that is allowed, and that change is added. A saddle whose first forces reach 0.15 eV/Å (rms) is also tested by a step off it, if any step is left.", "The values leave out spin–orbit coupling."], "caution": "Some of these results are doubtful; see the notes after them.", "structure": {"origin_choice": 2, "cell": {"a": 3.34, "c": 7.779}, "sites": [["Zr", "2c", 0.25, 0.25, 0.1442], ["Ta", "2c", 0.25, 0.25, 0.5878], ["N", "2c", 0.25, 0.25, 0.859]], "relaxed_in": "r²SCAN", "starting_structure": "a calculated one from the Alexandria database"}, "values": {"barrier_in_all_three_directions_eV": 3.79, "hops_calculated_in_DFT": [{"between": "two N sites", "length_Å": 6.06, "saddle_above_the_lowest_form_eV": 3.49}, {"between": "two N sites", "length_Å": 3.22, "saddle_above_the_lowest_form_eV": 3.79}], "neighbours_of_the_moving_atom": {"at_the_limiting_saddle": "4 Zr at 1.96 to 2.24 Å and 2 N at 2.51 Å", "nearest_other_atom_there": "Ta at 3.40 Å", "nearest_Zr_there_had_they_not_moved": "1.79 to 2.30 Å", "nearest_Zr_when_it_is_on_its_lattice_site": "5 at 2.22 to 2.36 Å"}, "size_correction_in_the_barrier_eV": -0.1, "by_the_learned_potential_alone": {"barrier_in_all_three_directions_eV": 3.53, "energies_along_the_limiting_hop_without_size_correction_eV": [0.0, 1.12, 2.98, 3.64, 2.93, 1.09, 0.02], "limiting_hop_bows_by_Å": 0.6}}, "ground_state": {"method": "r²SCAN", "program": "dft", "energy_above_hull_meV_per_atom": 33, "magnetic_order": "none"}, "notes_on_the_results": {"notes": ["On the potential's vacancy and saddle, r²SCAN found forces of 0.29 eV/Å (rms). Relaxing them in r²SCAN moved atoms by up to 0.12 Å. That took 1 step for the vacancy and 3 steps for the saddle.", "Of 4 candidate hops, the potential has a finished band for each. With no correction for the cell's size, it has the limiting hop's top at 3.64 eV. The lowest hops that this calculation left to the potential are one of 3.34 Å along a, with its top at 2.04 eV; one of 4.72 Å along ⟨110⟩, at 3.28 eV by a path that bows 2.2 Å.", "The easiest path, which crosses the crystal in the ab plane, takes 2.32 eV, by a calculation that rests partly on structures which only the potential relaxed.", "The potential's own barrier is rough, as any over 3 eV is, since a potential learns few cells that are so squeezed.", "In the supercell the potential has 2.04 eV for the saddle that limits its own easiest path, and on the same structures, with no atom moved, a second potential, PET-OMat, has 2.20 eV."]}, "run_times": {"this_property": ["The learned potential PET-MAD, relaxations and nudged elastic bands for a vacancy's hops, then single points of the smaller cell in PET-OMat (47 atoms, at least 4 paths, minima and saddles relaxed again with 287 atoms): 22 min on 16 vCPUs (Intel Xeon).", "The learned potential PET-MAD, finite-difference Hessian to precondition DFT's steps, 3 runs (47 atoms): 23 to 28 s each on 4 vCPUs, summing to 74 s.", "r²SCAN single point, 15 runs (47 atoms, 75 k-points): 21 to 86 s each on 16 vCPUs, summing to 14 min.", "Together these used 9.7 vCPU-hours."]}}